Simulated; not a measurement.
{"formula": "Mg4MnAu5", "space_group": "P4/mmm", "property": "altermagnetism and spin splitting", "method": {"name": "r²SCAN", "program": "dft", "known_error": "Its classing of a given order agreed with a second analysis for all 137 antiferromagnets in our tests, so it is as sure as the calculated order and structure."}, "notes": ["The values leave out spin–orbit coupling.", "The remaining notes are on the crystal's structure and ground state.", "r²SCAN can give a metal moments that are too large, or that the real one lacks, and can choose the wrong order."], "structure": {"cell": {"a": 3.255, "c": 16.331}, "sites": [["Mg", "2g", 0, 0, 0.1967], ["Mg", "2g", 0, 0, 0.3995], ["Mn", "1a", 0, 0, 0], ["Au", "1d", 0.5, 0.5, 0.5], ["Au", "2h", 0.5, 0.5, 0.0958], ["Au", "2h", 0.5, 0.5, 0.2984]], "relaxed_in": "r²SCAN", "starting_structure": "a calculated one from the Alexandria database"}, "values": {"is_altermagnet": false, "largest_spin_moment_within_a_sphere_μB": 4.23}, "ground_state": {"method": "r²SCAN", "program": "dft", "energy_above_hull_meV_per_atom": 8, "magnetic_order": "antiferromagnetic"}, "notes_on_the_results": {"notes": ["In the calculated order, spins are parallel out to 16.28 Å, and opposed in all of the Mn–Mn pairs at 16.33 Å and in none at 16.60 Å. The real crystal's pattern can be another.", "It isn't an altermagnet, since a translation takes one spin's atoms to the other's, which makes the two spins' bands the same at every k-point. None of the orders that were searched is one."]}}